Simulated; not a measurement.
{"formula": "HfS2", "space_group": "Fd-3m", "property": "relaxed structure and formation energy", "method": {"name": "r²SCAN", "program": "dft", "known_error": "On compounds other than oxides and halides in our tests, it missed measured formation enthalpies by 0.06 eV per atom and volumes by 1.6% on average. Its competing phases and elements may have used one too. Put on one zero, their energies agreed within 0.13 meV per atom in nine of ten, but about one magnetic run in fifty ended in another state."}, "notes": ["A learned potential took the relaxation's first steps, and DFT finished it. No distortion of lower symmetry was looked for, except any that an order of spins or orbitals brings, so the crystal may be unstable against one.", "The values with spin–orbit coupling rest on a further run, with no atom moved. All the others leave it out.", "The hull is built from a list of measured and predicted phases of these elements, in the same method. Most of those were relaxed by a learned potential and then loosely by DFT, which in a few left the potential's cell as it was.", "In our tests the cohesive energies of 22 transition metals missed by 0.4 eV per atom on average, and a compound carries its elements' errors in proportion.", "The formation energy is relative to hcp Hf and orthorhombic S₈."], "values": {"formation_energy_eV_per_atom": -1.795, "energy_above_hull_meV_per_atom": 9, "cohesive_energy_eV_per_atom": 5.89, "band_gap_eV": 0.95, "gap_is_direct": true, "least_direct_gap_eV": 0.95, "density_g_per_cm3": 5.8, "volume_Å3_per_atom": 23.16, "magnetic_order": "none", "formation_energy_with_spin_orbit_eV_per_atom": -1.793, "band_gap_with_spin_orbit_eV": 0.9, "least_direct_gap_with_spin_orbit_eV": 0.9, "dimensions_of_bonding": 3, "is_polar": false, "nearest_neighbours_Å": {"Hf–S": 2.55}, "neighbours": {"Hf": "6 S at 2.55 Å [HfS₆ octahedron]", "S": "3 Hf at 2.55 Å"}, "shortest_distances_of_other_pairs_Å": {"Hf–Hf": 3.66}, "lowest_mixture_of_other_formulas": [{"formula": "Hf13S24", "space_group": "P-1", "share_of_atoms": 0.822, "formation_energy_eV_per_atom": -1.781, "structure_is_by_analogy": true}, {"formula": "HfS3", "space_group": "P2_1/m", "share_of_atoms": 0.178, "formation_energy_eV_per_atom": -1.372, "structure_is_from": "the Materials Project"}], "energy_above_that_mixture_meV_per_atom": -87}, "measured": ["Measured on HfS2 (phase not stated): band gap 1.96 eV (single crystal, 298 K, indirect, E perpendicular to c, optical transmission).", "Measured on HfS2 (C6): band gap 1.96 eV (indirect).", "Measured on HfS2 (P-3m1): density 6.03 g/cm³.", "Measured on HfS2 (hexagonal, P-3m1): density 6.03 g/cm³ (theoretical density).", "Measured on HfS2 (hexagonal, P-3m1): density 6 g/cm³."], "structure": {"origin_choice": 2, "cell": {"a": 10.359}, "sites": [["Hf", "16c", 0, 0, 0], ["S", "32e", 0.246, 0.246, 0.246]], "relaxed_in": "r²SCAN", "before_relaxation": {"source": "a calculated one from the Alexandria database", "space_group": "Fd-3m", "origin_choice": 2, "cell": {"a": 10.382}, "sites": [["Hf", "16c", 0, 0, 0], ["S", "32e", 0.2461, 0.2461, 0.2461]]}}, "notes_on_the_results": {"notes": ["Through its 6 S, Hf shares edges with 6 Hf.", "The crystal lies 9 meV per atom above another structure of this formula, one from the Materials Project in space group P-3m1. That structure has a formation energy of −1.804 eV per atom and 23.6 Å³ per atom, and is listed with 3 atoms in its primitive cell. On its own mesh of k-points, that structure's gap is 1.6 eV in r²SCAN.", "No moments survive from a start with parallel spins.", "The band gap is direct, at Γ.", "At its size, the gap in r²SCAN is typically 20 to 40% too narrow, by our tests, and can be under half the real one."]}, "run_times": {"relaxation_and_ground_state": ["The learned potential PET-MAD, first guess at the structure, which DFT may not use (12 atoms): 10 s on 4 vCPUs (Intel Xeon).", "r²SCAN single point, 4 runs (12 atoms): from 6 s (4×4×4 k-mesh) to 10 s (6×6×6 k-mesh) on 4 vCPUs (AMD EPYC), summing to 32 s.", "r²SCAN relaxation (12 atoms, 4×4×4 k-mesh, 3 steps): 7 s on 4 vCPUs (AMD EPYC).", "r²SCAN single point with band energies, 2 runs (12 atoms, 5×5×5 k-mesh): 6 s (bands at 2 k-points) and 11 s (bands at 32 k-points) on 4 vCPUs (AMD EPYC).", "r²SCAN+SOC single point with band energies (12 atoms, 4×4×4 k-mesh, bands at 7 k-points): 5 s on 16 vCPUs (AMD EPYC).", "Together these used 5.7 vCPU-minutes."]}}